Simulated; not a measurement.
{"formula": "Rb3DyV2O8", "space_group": "P-3m1", "property": "band gap", "method": {"name": "HSE06, without phonons or spin–orbit coupling", "program": "our DFT code"}, "notes": ["HSE06's band edges were sought on its k-mesh, at points where the ground state's bands lie at or near their edges, and where its own levels pointed to a narrower gap. So a place that symmetry doesn't fix is usually taken from those bands, and is only rough.", "Real 4f levels can lie within the gap, and absorb light below it.", "Coordinates of k are in the reciprocal axes of the conventional cell.", "The remaining notes are on the crystal's structure and ground state.", "Dy is calculated as trivalent, with its 4f electrons held in the core, so their moment and levels are left out. Its PAW file is pslibrary's, regenerated with an added f projector that was set by agreement with VASP."], "structure": {"cell": {"a": 5.997, "c": 7.847}, "sites": [["Rb", "1a", 0, 0, 0], ["Rb", "2d", "1/3", "2/3", 0.3013], ["Dy", "1b", 0, 0, 0.5], ["V", "2d", "1/3", "2/3", 0.7438], ["O", "2d", "1/3", "2/3", 0.9538], ["O", "6i", 0.176, 0.824, 0.6688]], "relaxed_in": "r²SCAN", "starting_structure": "a calculated one, made by putting other elements into a structure from the Materials Project or the Crystallography Open Database and relaxing it with the learned potential PET-OMat"}, "values": {"band_gap_eV": 4.98, "gap_type": "indirect", "valence_top_at": "M", "conduction_bottom_at": "Γ", "least_direct_gap_eV": 5.1, "least_direct_gap_at": "near k = (0.06, 0, 0.11)"}, "ground_state": {"method": "r²SCAN", "program": "our DFT code", "energy_above_hull_meV_per_atom": 0, "band_gap_eV": 3.8, "magnetic_order_without_4f_moments": "none"}, "notes_on_the_results": {"on_the_method": {"known_error": "In our tests on 35 oxides of early transition metals to which it gave over 4 eV, HSE06's gap was always wider than the measured one, mostly an edge of absorption, by 1.0 eV on average."}}, "run_times": {"this_property": ["Our DFT code, HSE06 single point with band energies (14 atoms, 36 k-points, bands at 4 k-points): 83 s on 16 vCPUs (Intel Xeon)."]}}